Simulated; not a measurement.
{"formula": "Co2Ge", "space_group": "P6_3/mmc", "property": "a calculation that gave no result", "of": {"calculation": "a slab", "settings": {"faces": 3, "most_electrons": 2100, "hybrid_electrons": 1200, "states": true, "thickness": 12, "hybrid": false}, "face": "(1 1 -2 1)", "cut": "2 of 2"}, "method": {"name": "a slab, for the crystal as relaxed in r²SCAN", "program": "dft"}, "notes": ["The remaining notes are on the crystal's structure and ground state.", "A real form can lie above another if it is made at high pressure or temperature. DFT can also misrank two forms, as r²SCAN puts rutile above anatase, and hcp Co above bcc.", "r²SCAN puts the magnetic metals Cr, Fe and Co too low in energy beside many of their compounds, so one that has been made can seem unstable, most of all where that element is among its competing phases.", "r²SCAN can give a metal moments that are too large, or that the real one lacks, and can choose the wrong order."], "caution": "The crystal's structure or ground state is in some doubt; see the notes after the results.", "structure": {"cell": {"a": 4.034, "c": 4.901}, "sites": [["Co", "2a", 0, 0, 0], ["Co", "2c", "1/3", "2/3", 0.25], ["Ge", "2d", "1/3", "2/3", 0.75]], "relaxed_in": "r²SCAN", "starting_structure": "a calculated one from the Materials Project"}, "ground_state": {"method": "r²SCAN", "program": "dft", "energy_above_hull_meV_per_atom": 138, "magnetic_order": "antiferromagnetic"}, "notes_on_the_results": {"notes": ["The slab of (1 1 -2 1) gave no values. A run needed more time or memory than it was given.", "The remaining notes are on the crystal's structure and ground state.", "Another structure of this formula, one from the Materials Project in space group Pnma, lies 56 meV per atom below the crystal.", "In its magnetic order, a distortion strains the crystal by up to 1.3% and shifts atoms by up to 0.09 Å, which is averaged out in the structure that is given."]}, "run_times": {"this_calculation": ["The learned potential PET-OMat, first guess at the structure, which DFT may not use (12 atoms): 9 s on 4 vCPUs (AMD EPYC).", "The learned potential PET-OMat, screening and relaxations of candidate slabs, 4 runs (at most 96 atoms): from 68 s (1 face) to 6.1 min (11 faces) on 16 vCPUs, summing to 11 min.", "r²SCAN relaxation in a fixed cell, with its SCF unconverged, 4 runs (84 atoms, 20 k-points, spin-polarised, cell with vacuum): 50 min to 2.0 h each on 32 vCPUs (AMD EPYC), summing to 5.7 h.", "r²SCAN relaxation in a fixed cell, with its SCF unconverged, 7 runs (spin-polarised, cell with vacuum): from 30 min (48 atoms, 30 k-points) to 4.6 h (72 atoms, 24 k-points) on 16 vCPUs (AMD EPYC), summing to 11 h.", "r²SCAN relaxation in a fixed cell, out of memory, 6 runs (spin-polarised, cell with vacuum): from 6 s (84 atoms, 20 k-points) to 9 s (48 atoms, 30 k-points) on 32 vCPUs (AMD EPYC), summing to 40 s.", "r²SCAN relaxation in a fixed cell, unfinished, 2 runs (72 atoms, 24 k-points, spin-polarised, cell with vacuum): 6.9 to 7.1 h each on 16 vCPUs (AMD EPYC).", "Together these used 583 vCPU-hours."]}}